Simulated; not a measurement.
{"formula": "MgAg2Au2", "space_group": "C2/m", "property": "electric field gradients and quadrupole couplings", "method": {"name": "r²SCAN", "program": "dft", "known_error": "These runs use's own PAW data, which differ from the ground state's."}, "notes": ["The gradients are for atoms at rest. Vzz is the tensor's principal value of largest size. A coupling is the size of eQVzz/h, for the isotope's tabulated quadrupole moment Q (Stone, IAEA, INDC(NDS)-0833, 2021).", "Spin–orbit coupling is left out, which can move the gradients at and beside Au. In our tests it moved some heavy elements' by next to nothing, and Bi's in Bi₂Se₃ by over half."], "caution": "Some of these results are doubtful; see the notes after them.", "structure": {"cell": {"a": 9.067, "b": 4.103, "c": 6.443, "beta": 133.6}, "sites": [["Mg", "2a", 0, 0, 0], ["Ag", "4i", 0.1978, 0, 0.5966], ["Au", "4i", 0.4013, 0, 0.1953]], "relaxed_in": "r²SCAN", "starting_structure": "a calculated one from the Alexandria database"}, "values": {"sites": {"Mg": {"Vzz_1e21_V_per_m2": 0.54, "asymmetry": 0.21, "isotope": "25Mg", "quadrupole_coupling_size_MHz": 2.61, "highest_NQR_line_MHz": 0.776}, "Ag": {"Vzz_1e21_V_per_m2": -1.75, "asymmetry": 0.69}, "Au": {"Vzz_1e21_V_per_m2": -6.67, "asymmetry": 0.81, "Vzz_axis": "at 84° to its shortest bond (to Mg)", "isotope": "197Au", "quadrupole_coupling_size_MHz": 88.3, "highest_NQR_line_MHz": 48.7}}}, "ground_state": {"method": "r²SCAN", "program": "dft", "energy_above_hull_meV_per_atom": 24, "magnetic_order": "none"}, "notes_on_the_results": {"notes": ["At Au, a coarser mesh of k-points changes the gradient by 6%.", "By Löwdin's projections in the DFT code, Au's d orbitals hold 9.81 electrons, and dxy + dx²−y² − (dxz + dyz)/2 − dz² is +0.01, with z along the axis of Vzz. These counts move charge from anions to cations, so they compare only between sites with like neighbours, and to about 0.03 electron. A positive imbalance makes Vzz more positive, but uneven p orbitals, which aren't counted, often outweigh it.", "The gradient at Au is less sure than the known error says. Those of linear gold(I) were 11 to 38% too small, and those of square-planar gold(III) up to 1.9 mm/s off, most of all where the measured one is near zero.", "At Mg and Ag, a coarser mesh of k-points may change the gradient by up to a quarter, or by 0.04 × 10²¹ V/m² where it is small.", "Where the asymmetry is near 1, Vzz's sign and axis say little."]}, "run_times": {"this_property": ["r²SCAN single point with electric field gradients (5 atoms, 4,800 k-points): 34 s on 16 vCPUs (Intel Xeon).", "r²SCAN single point with electric field gradients on a coarser k-mesh as a check (5 atoms, 2,304 k-points): 62 s on 4 vCPUs (Intel Xeon).", "r²SCAN single point (5 atoms, 1,080 k-points): 40 s on 4 vCPUs (AMD EPYC).", "Together these used 16 vCPU-minutes."]}}